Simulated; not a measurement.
{"title": "Te in place of P, by its depth in GaP(110)", "sort": "surface segregation", "process": "epitaxy on GaP from the vapour, or its doping, pretreatment or contamination", "equation": "Te (deep) + P (shallow) → Te (shallow) + P (deep)", "surface": "GaP(110): unreconstructed, and the face of cleavage rather than the usual one of growth. It is clean.", "series": [{"series": "surface segregation, as the dopant changes (its sublattice: anion sites; crystal: GaP; face: (110); cover: none)", "what_changes": "the dopant", "here": "Te"}, {"series": "surface segregation, as the crystal changes (dopant: Te; its sublattice: anion sites; face: (110); cover: none)", "what_changes": "the crystal", "here": "GaP"}], "method": {"slab": "The slab has 9 atomic layers, and was built at the bulk's r²SCAN+rVV10 lattice constants. Its lowest layer is held, as is the underside's ending of H. The top's reconstruction and cover were chosen, and weren't tested against others. The dopant was relaxed from the lattice's sites, and from those with four neighbours in the lattice also with one bond stretched. No other form, such as an interstitial, was searched for. For this record DFT relaxed all but the 24 held atoms of the slab's 120 (Ga₅₄P₅₃H₁₂Te), in a periodic cell of 11.53 by 10.87 Å at 90° (1.25 nm²) that is 30 Å high.", "dft": "Plane-wave PAW DFT in our DFT code, with a cutoff of 510 eV (around which the plane waves fade out), a 2×2 mesh of k-points shifted from Γ by 0.5 and 0.5 of a step, Gaussian smearing of 0.02 eV and a dipole correction. Structures were converged on r²SCAN+rVV10's own forces, to 0.03 eV/Å unless a doubt says otherwise, by our optimiser, in which a learned potential only chooses the next point. Each energy is then a single point with a search for lower electronic states, magnetic ones included. The values in HSE06-D3(BJ), rev-vdW-DF2 and RPBE are such single points on r²SCAN+rVV10's structures, and not those methods' own minima or saddles. RPBE has no dispersion term, so can put a state that dispersion binds, as it does a large adsorbed molecule, far too high. The values on a finer k-mesh are single points on the same structures.", "search": "Each slab was relaxed by DFT from the built lattice, with no search for rebuilt forms, so a lower form may exist.", "warnings": "The optimiser's points go through the program's interface for dynamics, which can warn of a trajectory's energy whenever the search jumps to an unrelated structure. A real change of electronic state at a given structure shows against its single point, and is then listed as a doubt."}, "known_errors": ["This sort of step missed our check against measurements. Against 6 measured segregation enthalpies on Si(001) and Ge(001), r²SCAN+rVV10 was off by 0.29 eV on average (53% of their mean size), and too low in 4. On the same structures the error was 0.30 eV (53%) in HSE06-D3(BJ), 0.26 eV (47%) in rev-vdW-DF2, 0.28 eV (51%) in RPBE. Of 9 differences over 0.3 eV between those cases, r²SCAN+rVV10 had the right sign in 8, and was off by 0.39 eV (72%) on average. The references are all one laboratory's, from growth that may not have reached equilibrium, and no compound was checked.", "On our structures, mostly of non-metals, VASP's single points repeated 133 of r²SCAN+rVV10's barriers to 0.008 eV on average (1% of their mean size), and 159 reaction energies to 0.012 eV (1%). A finer k-mesh moved such values by under 0.01 eV on average (under 1%), and by 0.17 eV at most.", "Segregation energies can depend more on the k-mesh than that average, where the dopant gives a carrier. A dopant can also give its carrier to the surface's own states, and its energy then needn't have levelled off by the deep reference's layer.", "Energies are electronic ones, extrapolated to no smearing, with no zero-point, thermal or entropy terms and no spin–orbit coupling. They hold for this slab and coverage, and the slab's size wasn't varied for this case."], "doubts": ["Some of these results are doubtful; see the notes after them."], "values": [{"quantity": "segregation energy to the top atomic layer", "definition": "The neutral slab's energy with the Te atom there, less that with it in the sixth atomic layer, so it's negative where the shallower site is favoured. There is one Te atom to 125 Å² of the face, so neither state is the dilute bulk's. A state whose carrier was spread out was also relaxed from the structure and moments of one in which it's trapped.", "eV": {"r²SCAN+rVV10": -1.43, "HSE06-D3(BJ)": -1.36, "rev-vdW-DF2": -1.34, "RPBE": -1.4, "r²SCAN+rVV10 on a finer k-mesh": -1.37}, "agreement": "The slab's 3 methods with dispersion agree on the sign, and span 0.09 eV, or 6% of r²SCAN+rVV10's value. RPBE, without dispersion, has the same sign as r²SCAN+rVV10."}, {"quantity": "segregation energy to the second atomic layer", "definition": "As for the value before, at this site.", "eV": {"r²SCAN+rVV10": -0.44, "HSE06-D3(BJ)": -0.4, "rev-vdW-DF2": -0.42, "RPBE": -0.49, "r²SCAN+rVV10 on a finer k-mesh": -0.38}, "agreement": "The slab's 3 methods with dispersion agree on the sign, and span 0.04 eV, or 9% of r²SCAN+rVV10's value. RPBE, without dispersion, has the same sign as r²SCAN+rVV10."}, {"quantity": "segregation energy to the third atomic layer", "definition": "As for the value before, at this site.", "eV": {"r²SCAN+rVV10": -0.43, "HSE06-D3(BJ)": -0.44, "rev-vdW-DF2": -0.42, "RPBE": -0.46, "r²SCAN+rVV10 on a finer k-mesh": -0.4}, "agreement": "The slab's 3 methods with dispersion agree on the sign, and span 0.02 eV, or 5% of r²SCAN+rVV10's value. RPBE, without dispersion, has the same sign as r²SCAN+rVV10."}, {"quantity": "segregation energy to the fourth atomic layer", "definition": "As for the value before, at this site.", "eV": {"r²SCAN+rVV10": -0.23, "HSE06-D3(BJ)": -0.25, "rev-vdW-DF2": -0.22, "RPBE": -0.23, "r²SCAN+rVV10 on a finer k-mesh": -0.21}, "agreement": "The slab's 3 methods with dispersion agree on the sign, and span 0.03 eV, or 13% of r²SCAN+rVV10's value. RPBE, without dispersion, has the same sign as r²SCAN+rVV10."}], "notes": ["HSE06-D3(BJ)'s values are less sure, since the program warned of the state “Te in the third atomic layer”, the state “Te in the fourth atomic layer” and the state “Te in the sixth atomic layer” (gap may close)."], "states": {"about": "All of these are r²SCAN+rVV10's, unless a key names another method. An atom's number is its place in the cell, and a bonded neighbour is any atom within about 1.3 times the sum of the covalent radii, which at a saddle can be a mere contact. Atoms' moments are Hirshfeld's. A slab's gap and edges are those of the whole thin slab at its k-points, surface states and underside included, so they aren't the material's own. Those points omit Γ, so they can overstate even the slab's gap, and serve only to compare states. The dipole is the whole cell's, and is positive where its positive end is on top.", "each": [{"state": "Te in the top atomic layer", "formula": "Ga₅₄P₅₃H₁₂Te", "forms_relaxed_by_dft": 1, "bonded_neighbours_Å": {"Te2": "Ga4 2.58, Ga14 2.66, Ga5 2.72"}, "bader_charges_e": {"Te2": -0.5}, "moments_muB": {"cell": 1.0, "Ga5": 0.51}, "gap_eV": {"r²SCAN+rVV10": 0.83, "HSE06-D3(BJ)": 1.13}, "band_edges_from_the_vacuum_eV": {"r²SCAN+rVV10": {"highest_filled": -4.71, "lowest_empty": -3.88}, "HSE06-D3(BJ)": {"highest_filled": -4.78, "lowest_empty": -3.66}}, "dipole_e_Å": -0.25, "positions_Å": "Te2 3.86 1.16 23.05; Ga4 1.73 2.37 22.24; Ga5 6.03 2.78 22.76; Ga14 3.85 -0.13 20.71"}, {"state": "Te in the second atomic layer", "formula": "Ga₅₄P₅₃H₁₂Te", "forms_relaxed_by_dft": 2, "bonded_neighbours_Å": {"Te17": "Ga20 2.62, Ga21 2.62, Ga29 2.63, Ga5 2.76"}, "bader_charges_e": {"Te17": -0.54}, "moments_muB": {"cell": 1.0, "Ga5": 0.51}, "gap_eV": {"r²SCAN+rVV10": 0.74, "HSE06-D3(BJ)": 1.03}, "band_edges_from_the_vacuum_eV": {"r²SCAN+rVV10": {"highest_filled": -4.8, "lowest_empty": -4.06}, "HSE06-D3(BJ)": {"highest_filled": -4.87, "lowest_empty": -3.84}}, "dipole_e_Å": -0.36, "positions_Å": "Ga5 5.77 2.25 23.11; Te17 5.77 3.90 20.90; Ga20 3.70 5.52 20.85; Ga21 7.83 5.52 20.85; Ga29 5.77 2.54 18.66"}, {"state": "Te in the third atomic layer", "formula": "Ga₅₄P₅₃H₁₂Te", "forms_relaxed_by_dft": 3, "bonded_neighbours_Å": {"Te26": "Ga38 2.63, Ga29 2.64, Ga28 2.64, Ga14 2.73"}, "bader_charges_e": {"Te26": -0.58}, "moments_muB": {"cell": 1.0}, "gap_eV": {"r²SCAN+rVV10": 0.2, "HSE06-D3(BJ)": 0.34}, "band_edges_from_the_vacuum_eV": {"r²SCAN+rVV10": {"highest_filled": -4.25, "lowest_empty": -4.05}, "HSE06-D3(BJ)": {"highest_filled": -4.16, "lowest_empty": -3.83}}, "dipole_e_Å": -0.46, "positions_Å": "Ga14 3.84 -0.24 21.19; Te26 3.84 1.24 18.89; Ga28 1.72 2.79 18.82; Ga29 5.97 2.79 18.82; Ga38 3.84 -0.21 16.70"}, {"state": "Te in the fourth atomic layer", "formula": "Ga₅₄P₅₃H₁₂Te", "forms_relaxed_by_dft": 3, "bonded_neighbours_Å": {"Te41": "Ga53 2.62, Ga45 2.63, Ga44 2.63, Ga29 2.67"}, "bader_charges_e": {"Te41": -0.56}, "moments_muB": {"cell": 1.0}, "gap_eV": {"r²SCAN+rVV10": 0.17, "HSE06-D3(BJ)": 0.3}, "band_edges_from_the_vacuum_eV": {"r²SCAN+rVV10": {"highest_filled": -4.29, "lowest_empty": -4.12}, "HSE06-D3(BJ)": {"highest_filled": -4.21, "lowest_empty": -3.91}}, "dipole_e_Å": -0.57, "positions_Å": "Ga29 5.77 2.45 19.11; Te41 5.77 3.99 16.93; Ga44 3.63 5.54 16.93; Ga45 7.90 5.54 16.93; Ga53 5.77 2.49 14.78"}, {"state": "Te in the sixth atomic layer", "formula": "Ga₅₄P₅₃H₁₂Te", "forms_relaxed_by_dft": 3, "bonded_neighbours_Å": {"Te65": "Ga77 2.62, Ga69 2.63, Ga68 2.63, Ga53 2.65"}, "bader_charges_e": {"Te65": -0.56}, "moments_muB": {"cell": 1.0}, "gap_eV": {"r²SCAN+rVV10": 0.11, "HSE06-D3(BJ)": 0.21}, "band_edges_from_the_vacuum_eV": {"r²SCAN+rVV10": {"highest_filled": -4.25, "lowest_empty": -4.13}, "HSE06-D3(BJ)": {"highest_filled": -4.16, "lowest_empty": -3.94}}, "dipole_e_Å": -0.82, "positions_Å": "Ga53 5.77 2.46 15.26; Te65 5.77 4.00 13.10; Ga68 3.63 5.53 13.07; Ga69 7.90 5.53 13.07; Ga77 5.77 2.50 10.95"}]}, "notes_on_the_results": {"doubts": ["In the deep reference the dopant's carrier is spread out, while with the dopant in some shallower sites it's trapped on one other atom. Those values include that trapping, which a hybrid tends to favour."]}, "run_times": ["r²SCAN+rVV10 relaxation in our DFT code, with the learned potential PET-MAD choosing the steps, 12 runs (120 atoms): 520 to 2,092 s each on 16 vCPUs (AMD EPYC, Intel Xeon).", "r²SCAN+rVV10 single point in our DFT code, with a search for lower electronic states, 12 runs (120 atoms): 221 to 545 s each on 16 vCPUs (AMD EPYC, AMD EPYC 9755, Intel Xeon).", "rev-vdW-DF2 single point in our DFT code, with a search for lower electronic states, 5 runs (120 atoms): 191 to 520 s each on 16 vCPUs (AMD EPYC, Intel Xeon).", "RPBE single point in our DFT code, with a search for lower electronic states, 5 runs (120 atoms): 164 to 259 s each on 16 vCPUs (AMD EPYC).", "HSE06-D3(BJ) single point in our DFT code, with a search for lower electronic states, 5 runs (120 atoms): 29 to 33 s each on one H100.", "r²SCAN+rVV10 single point in our DFT code, with a search for lower electronic states, 5 runs (120 atoms): 243 to 1,436 s each on 60 vCPUs (AMD EPYC)."]}